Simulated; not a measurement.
{"formula": "ZrPdP", "space_group": "P-62m", "property": "plasma frequency and Fermi velocity", "method": {"name": "r²SCAN", "program": "The DFT code and BoltzTraP2 26.3.1", "known_error": "In our tests on 28 metals, its plasma frequencies missed the measured ones by 13% in the median and were mostly too high, most of all in the magnets Fe and FeSn, at 1.7 and 2.6 times the measured."}, "notes": ["BoltzTraP2 interpolated the bands from 126 irreducible k-points. The sums over the Fermi surface are at 300 K, without spin–orbit coupling. The plasma frequency is Drude's, unscreened. All electrons are taken to have one mean free path λ, which isn't calculated. Correlations that make electrons heavier are left out."], "caution": "The crystal's structure or ground state is in some doubt; see the notes after the results.", "values": {"plasma_frequency_eV": 2.83, "rms_fermi_velocity_1e5_m_per_s": 2.68, "resistivity_times_mean_free_path_1e-16_ohm_m2": 18.4, "lowest_plasma_frequency_eV": 2.64, "highest_plasma_frequency_eV": 3.18, "resistivity_times_mean_free_path_along_best_axis_1e-16_ohm_m2": 17.1, "resistivity_times_mean_free_path_along_worst_axis_1e-16_ohm_m2": 19.1}, "structure": {"cell": {"a": 6.533, "c": 3.905}, "sites": [["Zr", "3f", 0.4015, 0, 0], ["Pd", "3g", 0.7348, 0, 0.5], ["P", "1a", 0, 0, 0], ["P", "2d", "1/3", "2/3", 0.5]], "relaxed_in": "r²SCAN", "starting_structure": "a calculated one from the Alexandria database"}, "ground_state": {"method": "r²SCAN", "program": "dft", "energy_above_hull_meV_per_atom": 50, "magnetic_order": "none"}, "notes_on_the_results": {"notes": ["The plasma frequency is 2.64 eV in the ab plane and 3.18 along c, with a root mean square of 2.83. On their own k-mesh, these sums have 0.68 states per eV and atom at the Fermi level.", "The resistivity times λ is 19.1 × 10⁻¹⁶ Ω m² in the ab plane and 17.1 along c, with a harmonic mean of 18.4.", "The remaining notes are on the crystal's structure and ground state.", "Another structure of this formula, one built by analogy with a form of ZrPdSb, in space group Pnma, lies 23 meV per atom below the crystal."]}, "run_times": {"this_property": ["r²SCAN single point with band energies, 2 runs (9 atoms, 360 k-points): 25 s (bands at 56 k-points) and 41 s (bands at 126 k-points) on 4 vCPUs (Intel Xeon).", "r²SCAN single point with band energies (9 atoms, 360 k-points, bands at 320 k-points): 29 s on 16 vCPUs (Intel Xeon).", "BoltzTraP2, band interpolation and Boltzmann transport, 2 runs (9 atoms, 5 bands): 3 s (56 irreducible k-points) and 3 s (126 irreducible k-points) on 4 vCPUs (Intel Xeon).", "Together these used 13 vCPU-minutes."]}}